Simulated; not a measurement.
{"material": "Nb₄N₅ on AlN(10-10)", "family": "contacts to nitride semiconductors", "design": {"semiconductor": "AlN", "face": "(10-10)", "contact": "Nb4N5"}, "name": "Nb₄N₅ on AlN(10-10)", "semiconductor": "AlN", "semiconductor_face": "(10-10)", "contact": "Nb4N5", "contact_structure": "relaxed from COD 1539323", "contact_space_group": "I4/m", "spin": "none, so any magnetic order is left out", "terminating_element": null, "segregated_element": null, "method": "Periodic cells of alternating semiconductor and contact, each with two interfaces and its own orientation of the contact, which takes the strain. The learned potential PET-MAD chose each cell's endings and arrangement. Our DFT code then relaxed all but the semiconductor's middle in r²SCAN (PAW, 480 eV). A barrier joins r²SCAN's Fermi level to the bulk's HSE06 band edges through the electrostatic potential in that middle, with spin–orbit coupling in the valence edge. It and the interface energy are means of the cell's two interfaces. The interface energy is against the bulk semiconductor and the strained contact, whose strain energy is the learned potential's, at the chemical potentials given, which are in the middle of any range that is left free, and against the pure element for any added atoms. That with no reservoir has each cell at the potentials that favour it least, of those that the two crystals allow. A relaxation has settled once its forces are under 0.12 eV/Å and the next step promises under 0.03 eV, or once they are under 0.35 eV/Å and two steps have gained under 0.03 eV.", "check_against_measurements": {"summary": "This method failed its comparison with measurements on such contacts. Against published electron barriers of 13 contacts on GaN and AlN, it was 1.16 eV off (root mean square), though studies of n-type and p-type layers differ by more than that among themselves. Within one study, the difference between two contacts was 1.00 eV off, which is worse than the 0.42 eV of predicting none. AlGaN₂, BN, most compounds and interface energies are unchecked. That comparison came before the search was made to favour stoichiometric faces, and a rerun of most of its cases was still worse than predicting none. The calculated gaps of GaN and AlN are 3.15 and 5.61 eV, against a measured 3.43 (Liu et al., MRS Proceedings) and 6.02 (Physical Review B 82, 075208, 2010). So these values are this method's, and aren't known to be a real contact's.", "properties": {}}, "notes": ["with one cell, the barrier is that of the arrangement found, and another search could give a different one", "every interface is clean and at 0 K; the search lets the outer 3 to 4 Å of each crystal mix, which for a reactive metal can take up most or all of the contact, as that may be only 11 Å thick", "the search is short and can miss the lowest arrangement, and the barriers have no image lowering or band bending", "the k-mesh is shifted to leave out the zone's centre, so states at a band's very edge aren't sampled; a negative barrier means that the Fermi level lies in the band, and its size is rough", "VASP supplied the band edges' small steps from the k-mesh to the true extrema, and the spin–orbit shift"], "electron_barrier_eV": 2.62, "hole_barrier_eV": 2.99, "hse06_band_gap_eV": 5.61, "interface_energy_J_per_m2": 1.81, "interface_energy_with_no_reservoir_J_per_m2": 2.17, "values_are": "means over the cells", "cells_without_a_result": 0, "barrier_standard_error_eV": 0.27, "barrier_standard_error_is": "from the 0.27 eV by which such a contact's cells usually scatter", "chemical_potentials_against_the_elements_eV": {"Al": -2.15, "N": -1.11, "Nb": -1.39}, "cells": [{"contact_face": "(110)", "contact_strains_percent": [2.2, -3.2], "area_angstrom2": 61.8, "formula": "Al70N120Nb38", "electron_barrier_eV": 2.62, "hole_barrier_eV": 2.99, "interface_energy_J_per_m2": 1.81, "rough_electron_barriers_at_the_semiconductors_upper_and_lower_faces_from_the_field_in_its_middle_eV": [2.56, 2.68], "k_mesh": [4, 4, 1], "largest_force_eV_per_angstrom": 0.154, "relaxation_settled": true, "thickest_mixed_layer_angstrom": 0.0, "contact_atoms": 86, "contact_atoms_over_3.6_angstrom_from_the_semiconductors": 62, "structure_from_the_learned_potential": {"lattice_angstrom": [[6.212, 4.974, 0.0], [-6.212, 4.974, 0.0], [0.524, -2.321, 39.901]], "species": ["Nb", "Nb", "Nb", "N", "N", "N", "Nb", "Nb", "N", "N", "N", "Nb", "N", "N", "N", "Nb", "Nb", "Nb", "N", "N", "N", "Nb", "N", "N", "N", "Al", "Al", "Al", "N", "Al", "Al", "N", "N", "N", "N", "Al", "Al", "N", "N", "Al", "Al", "Al", "Al", "N", "N", "N", "Al", "N", "N", "N", "Al", "Al", "Al", "Al", "N", "Al", "N", "Al", "N", "Al", "N", "Al", "N", "Al", "N", "Al", "N", "Al", "N", "Al", "N", "Al", "N", "Al", "N", "Al", "N", "Al", "N", "Al", "N", "Al", "N", "Al", "N", "Al", "N", "Al", "N", "Al", "N", "Al", "N", "Al", "N", "Al", "N", "Al", "N", "Al", "N", "Al", "N", "Al", "N", "Al", "N", "Al", "N", "Al", "N", "Al", "N", "Al", "N", "Al", "N", "Al", "N", "Al", "N", "Al", "N", "Al", "N", "Al", "N", "Al", "N", "Al", "N", "Al", "N", "Al", "N", "Al", "Al", "N", "N", "Al", "N", "N", "N", "Al", "Al", "Al", "Al", "N", "N", "Al", "Al", "N", "N", "N", "N", "Al", "Al", "N", "Al", "Al", "Al", "N", "N", "N", "Nb", "N", "N", "N", "Nb", "Nb", "Nb", "N", "N", "N", "Nb", "Nb", "Nb", "N", "N", "N", "N", "N", "N", "Nb", "Nb", "Nb", "N", "N", "N", "Nb", "Nb", "Nb", "N", "N", "N", "Nb", "Nb", "Nb", "N", "N", "N", "Nb", "Nb", "Nb", "N", "N", "N", "N", "N", "N", "Nb", "Nb", "Nb", "N", "N", "N", "Nb", "Nb", "Nb", "N", "N", "N", "Nb", "Nb", "Nb", "N", "N", "N"], "cartesian_positions_angstrom": [[4.181, 6.154, -15.654], [-4.188, 6.154, -15.652], [-0.004, 6.211, -15.618], [-0.002, 1.314, -15.484], [2.088, 6.398, -15.426], [-2.095, 6.401, -15.426], [-2.051, 4.411, -14.62], [2.045, 4.408, -14.616], [-0.003, 4.258, -14.608], [4.116, 4.218, -14.484], [-4.122, 4.216, -14.476], [-0.003, 9.177, -14.54], [1.992, 2.404, -13.8], [-2.0, 2.404, -13.798], [-0.007, 7.232, -13.617], [-2.295, 7.395, -13.289], [2.303, 7.394, -13.286], [0.002, 2.244, -13.258], [-0.004, 0.379, -12.877], [1.971, 5.453, -12.769], [-1.977, 5.452, -12.769], [-0.004, 5.892, -11.886], [-0.002, 2.946, -11.439], [-3.207, 3.046, -11.33], [3.204, 3.048, -11.332], [2.97, 4.943, -11.201], [-2.975, 4.943, -11.201], [-0.002, 9.79, -11.137], [-0.002, 7.884, -11.018], [-1.566, 2.459, -10.436], [1.564, 2.46, -10.437], [-4.61, 5.512, -10.376], [4.605, 5.512, -10.375], [1.501, 5.6, -10.255], [-1.508, 5.602, -10.255], [-1.604, 7.472, -10.173], [1.6, 7.47, -10.173], [-1.56, 3.054, -8.617], [1.559, 3.054, -8.618], [-1.515, 4.964, -8.514], [1.513, 4.964, -8.514], [4.631, 5.006, -8.513], [-4.632, 5.006, -8.514], [-1.573, 8.092, -8.449], [1.571, 8.092, -8.449], [-0.001, 0.604, -7.656], [-0.0, 2.493, -7.671], [3.082, 5.572, -7.628], [-3.084, 5.572, -7.628], [-0.001, 5.571, -7.595], [-3.126, 7.467, -7.608], [3.125, 7.468, -7.608], [-0.001, 7.475, -7.587], [0.0, 4.979, -5.812], [-0.0, 3.078, -5.865], [-3.102, 4.987, -5.822], [-3.095, 3.089, -5.831], [3.103, 4.987, -5.822], [3.095, 3.089, -5.831], [0.0, 0.022, -5.83], [-0.0, 8.071, -5.818], [-1.553, 2.501, -4.931], [4.659, 5.576, -4.931], [1.553, 7.475, -4.931], [1.553, 5.576, -4.931], [1.553, 2.501, -4.931], [-4.659, 5.576, -4.931], [-1.553, 7.475, -4.931], [-1.553, 5.576, -4.931], [1.553, 4.988, -3.138], [1.553, 3.089, -3.138], [-1.553, 4.988, -3.138], [-1.553, 3.089, -3.138], [4.659, 4.988, -3.138], [-1.553, 8.062, -3.138], [-4.659, 4.988, -3.138], [1.553, 8.062, -3.138], [0.0, 2.501, -2.242], [0.0, 0.602, -2.242], [-3.106, 2.501, -2.242], [3.106, 5.576, -2.242], [3.106, 2.501, -2.242], [-3.106, 5.576, -2.242], [0.0, 7.475, -2.242], [0.0, 5.576, -2.242], [3.106, 4.988, -0.448], [3.106, 3.089, -0.448], [0.0, 4.988, -0.448], [0.0, 3.089, -0.448], [0.0, 0.014, -0.448], [0.0, 8.062, -0.448], [-3.106, 4.988, -0.448], [-3.106, 3.089, -0.448], [1.553, 2.501, 0.448], [-4.659, 5.576, 0.448], [-1.553, 2.501, 0.448], [4.659, 5.576, 0.448], [-1.553, 7.475, 0.448], [-1.553, 5.576, 0.448], [1.553, 7.475, 0.448], [1.553, 5.576, 0.448], [4.659, 4.988, 2.242], [-1.553, 8.062, 2.242], [1.553, 4.988, 2.242], [1.553, 3.089, 2.242], [-4.659, 4.988, 2.242], [1.553, 8.062, 2.242], [-1.553, 4.988, 2.242], [-1.553, 3.089, 2.242], [3.106, 2.501, 3.138], [-3.106, 5.576, 3.138], [0.0, 2.501, 3.138], [0.0, 0.602, 3.138], [0.0, 7.475, 3.138], [0.0, 5.576, 3.138], [-3.106, 2.501, 3.138], [3.106, 5.576, 3.138], [0.0, 0.014, 4.931], [0.0, 8.062, 4.931], [3.106, 4.988, 4.931], [3.106, 3.089, 4.931], [-3.106, 4.988, 4.931], [-3.106, 3.089, 4.931], [0.0, 4.988, 4.931], [0.0, 3.089, 4.931], [-1.553, 7.473, 5.828], [-1.553, 5.578, 5.856], [1.551, 2.501, 5.818], [-4.653, 5.576, 5.834], [1.555, 7.474, 5.818], [1.547, 5.576, 5.834], [-1.553, 2.501, 5.806], [4.659, 5.573, 5.829], [4.66, 4.979, 7.608], [-1.551, 3.098, 7.587], [1.536, 4.985, 7.617], [-4.64, 4.985, 7.616], [1.54, 3.088, 7.623], [1.568, 8.061, 7.623], [-1.552, 4.993, 7.656], [-1.552, 8.052, 7.653], [3.095, 5.568, 8.497], [0.012, 0.595, 8.496], [3.141, 7.474, 8.485], [-0.032, 2.501, 8.485], [-3.131, 7.464, 8.506], [0.028, 7.464, 8.506], [-3.113, 5.578, 8.588], [0.008, 5.578, 8.589], [3.058, 4.972, 10.258], [0.053, 9.948, 10.258], [-3.026, 3.119, 10.256], [-0.076, 3.119, 10.256], [0.061, 8.058, 10.335], [3.049, 3.083, 10.336], [-3.126, 5.001, 10.407], [0.023, 5.0, 10.407], [4.66, 5.641, 10.979], [-1.55, 7.512, 11.093], [1.675, 7.484, 11.166], [1.435, 2.507, 11.169], [-4.746, 5.581, 11.31], [1.643, 5.583, 11.308], [-1.552, 5.587, 11.326], [-1.551, 2.371, 11.69], [2.757, 7.722, 12.758], [0.35, 2.751, 12.757], [-1.55, 7.821, 12.885], [-1.555, 5.997, 13.402], [2.448, 5.787, 13.456], [0.648, 0.812, 13.462], [4.663, 5.866, 13.702], [0.452, 5.763, 13.832], [-3.555, 5.764, 13.833], [0.492, 3.766, 14.549], [-3.592, 3.768, 14.551], [4.661, 3.937, 14.58], [0.541, 8.878, 14.476], [2.57, 3.907, 14.474], [-1.55, 3.916, 14.639], [0.542, 1.749, 15.396], [2.57, 6.724, 15.397], [-1.55, 6.821, 15.495], [-1.551, 1.948, 15.632], [0.488, 6.987, 15.657], [-3.587, 6.988, 15.655], [4.661, 4.871, 16.53], [-3.609, 4.928, 16.502], [0.509, 4.924, 16.504], [-1.549, 4.793, 16.668], [2.583, 4.808, 16.557], [-5.684, 4.804, 16.56], [0.534, 7.898, 17.534], [-1.55, 2.906, 17.522], [2.567, 2.925, 17.531], [4.658, 5.985, 18.35], [-3.622, 5.995, 18.386], [0.525, 6.001, 18.383], [-1.548, 5.859, 18.578], [2.59, 5.806, 18.555], [0.519, 0.841, 18.552], [0.523, 8.748, 19.397], [-1.548, 3.795, 19.391], [2.59, 3.765, 19.383], [4.657, 3.992, 19.503], [-3.614, 3.997, 19.499], [0.521, 4.006, 19.534], [0.529, 6.811, 20.42], [-1.55, 1.828, 20.384], [-3.626, 6.809, 20.426], [-1.551, 7.017, 20.523], [2.595, 7.032, 20.542], [0.52, 2.03, 20.522], [-5.694, 4.947, 21.345], [-1.549, 4.968, 21.367], [2.593, 4.981, 21.362], [0.522, 4.83, 21.56], [4.655, 4.802, 21.534], [-3.618, 4.813, 21.53], [2.602, 7.875, 22.384], [0.514, 2.927, 22.388], [-1.563, 7.876, 22.382], [0.52, 1.043, 23.247], [-1.552, 5.979, 23.343], [2.595, 5.972, 23.35], [0.52, 5.942, 23.406], [4.673, 5.888, 23.404], [-3.634, 5.887, 23.406]]}, "structure_relaxed_in_r2scan": {"lattice_angstrom": [[6.212, 4.974, 0.0], [-6.212, 4.974, 0.0], [0.517, -2.252, 39.914]], "species": ["Nb", "Nb", "Nb", "N", "N", "N", "Nb", "Nb", "N", "N", "N", "Nb", "N", "N", "N", "Nb", "Nb", "Nb", "N", "N", "N", "Nb", "N", "N", "N", "Al", "Al", "Al", "N", "Al", "Al", "N", "N", "N", "N", "Al", "Al", "N", "N", "Al", "Al", "Al", "Al", "N", "N", "N", "Al", "N", "N", "N", "Al", "Al", "Al", "Al", "N", "Al", "N", "Al", "N", "Al", "N", "Al", "N", "Al", "N", "Al", "N", "Al", "N", "Al", "N", "Al", "N", "Al", "N", "Al", "N", "Al", "N", "Al", "N", "Al", "N", "Al", "N", "Al", "N", "Al", "N", "Al", "N", "Al", "N", "Al", "N", "Al", "N", "Al", "N", "Al", "N", "Al", "N", "Al", "N", "Al", "N", "Al", "N", "Al", "N", "Al", "N", "Al", "N", "Al", "N", "Al", "N", "Al", "N", "Al", "N", "Al", "N", "Al", "N", "Al", "N", "Al", "N", "Al", "N", "Al", "N", "Al", "Al", "N", "N", "Al", "N", "N", "N", "Al", "Al", "Al", "Al", "N", "N", "Al", "Al", "N", "N", "N", "N", "Al", "Al", "N", "Al", "Al", "Al", "N", "N", "N", "Nb", "N", "N", "N", "Nb", "Nb", "Nb", "N", "N", "N", "Nb", "Nb", "Nb", "N", "N", "N", "N", "N", "N", "Nb", "Nb", "Nb", "N", "N", "N", "Nb", "Nb", "Nb", "N", "N", "N", "Nb", "Nb", "Nb", "N", "N", "N", "Nb", "Nb", "Nb", "N", "N", "N", "N", "N", "N", "Nb", "Nb", "Nb", "N", "N", "N", "Nb", "Nb", "Nb", "N", "N", "N", "Nb", "Nb", "Nb", "N", "N", "N"], "cartesian_positions_angstrom": [[4.172, 6.152, -15.631], [-4.16, 6.157, -15.621], [-0.024, 6.193, -15.599], [0.004, 1.35, -15.455], [2.074, 6.404, -15.437], [-2.088, 6.408, -15.446], [-2.047, 4.397, -14.643], [2.057, 4.401, -14.643], [0.002, 4.282, -14.424], [4.12, 4.184, -14.532], [-4.13, 4.183, -14.541], [-0.015, 9.264, -14.522], [2.025, 2.413, -13.78], [-2.023, 2.411, -13.777], [-0.006, 7.237, -13.61], [-2.216, 7.409, -13.175], [2.223, 7.41, -13.184], [0.003, 2.298, -13.26], [-0.003, 0.404, -12.868], [2.053, 5.456, -12.796], [-2.056, 5.457, -12.797], [0.001, 5.802, -11.964], [0.001, 2.993, -11.428], [-3.22, 3.07, -11.304], [3.221, 3.07, -11.302], [2.985, 4.971, -11.206], [-2.986, 4.97, -11.205], [-0.0, 9.813, -11.13], [-0.0, 7.94, -11.006], [-1.569, 2.491, -10.438], [1.57, 2.491, -10.437], [-4.611, 5.553, -10.364], [4.611, 5.553, -10.363], [1.514, 5.605, -10.252], [-1.514, 5.603, -10.252], [-1.566, 7.461, -10.182], [1.567, 7.462, -10.184], [-1.555, 3.065, -8.6], [1.556, 3.066, -8.6], [-1.516, 4.973, -8.525], [1.516, 4.974, -8.525], [4.633, 5.013, -8.525], [-4.633, 5.013, -8.525], [-1.57, 8.097, -8.445], [1.57, 8.097, -8.446], [0.0, 0.61, -7.648], [0.0, 2.5, -7.671], [3.087, 5.577, -7.622], [-3.087, 5.578, -7.622], [-0.0, 5.577, -7.594], [-3.124, 7.474, -7.615], [3.124, 7.474, -7.616], [0.0, 7.482, -7.591], [-0.0, 4.982, -5.821], [-0.0, 3.08, -5.855], [-3.102, 4.989, -5.831], [-3.096, 3.091, -5.825], [3.102, 4.989, -5.831], [3.096, 3.091, -5.825], [-0.0, 0.023, -5.838], [-0.0, 8.073, -5.81], [-1.553, 2.501, -4.931], [4.659, 5.576, -4.931], [1.553, 7.475, -4.931], [1.553, 5.576, -4.931], [1.553, 2.501, -4.931], [-4.659, 5.576, -4.931], [-1.553, 7.475, -4.931], [-1.553, 5.576, -4.931], [1.553, 4.988, -3.138], [1.553, 3.089, -3.138], [-1.553, 4.988, -3.138], [-1.553, 3.089, -3.138], [4.659, 4.988, -3.138], [-1.553, 8.062, -3.138], [-4.659, 4.988, -3.138], [1.553, 8.062, -3.138], [0.0, 2.501, -2.242], [0.0, 0.602, -2.242], [-3.106, 2.501, -2.242], [3.106, 5.576, -2.242], [3.106, 2.501, -2.242], [-3.106, 5.576, -2.242], [0.0, 7.475, -2.242], [0.0, 5.576, -2.242], [3.106, 4.988, -0.448], [3.106, 3.089, -0.448], [0.0, 4.988, -0.448], [0.0, 3.089, -0.448], [0.0, 0.014, -0.448], [0.0, 8.062, -0.448], [-3.106, 4.988, -0.448], [-3.106, 3.089, -0.448], [1.553, 2.501, 0.448], [-4.659, 5.576, 0.448], [-1.553, 2.501, 0.448], [4.659, 5.576, 0.448], [-1.553, 7.475, 0.448], [-1.553, 5.576, 0.448], [1.553, 7.475, 0.448], [1.553, 5.576, 0.448], [4.659, 4.988, 2.242], [-1.553, 8.062, 2.242], [1.553, 4.988, 2.242], [1.553, 3.089, 2.242], [-4.659, 4.988, 2.242], [1.553, 8.062, 2.242], [-1.553, 4.988, 2.242], [-1.553, 3.089, 2.242], [3.106, 2.501, 3.138], [-3.106, 5.576, 3.138], [0.0, 2.501, 3.138], [0.0, 0.602, 3.138], [0.0, 7.475, 3.138], [0.0, 5.576, 3.138], [-3.106, 2.501, 3.138], [3.106, 5.576, 3.138], [0.0, 0.014, 4.931], [0.0, 8.062, 4.931], [3.106, 4.988, 4.931], [3.106, 3.089, 4.931], [-3.106, 4.988, 4.931], [-3.106, 3.089, 4.931], [0.0, 4.988, 4.931], [0.0, 3.089, 4.931], [-1.553, 7.47, 5.834], [-1.553, 5.574, 5.851], [1.551, 2.501, 5.828], [-4.652, 5.577, 5.827], [1.555, 7.475, 5.827], [1.546, 5.576, 5.828], [-1.553, 2.5, 5.814], [4.659, 5.571, 5.822], [4.659, 4.981, 7.612], [-1.552, 3.093, 7.585], [1.529, 4.985, 7.621], [-4.635, 4.986, 7.62], [1.542, 3.087, 7.623], [1.564, 8.06, 7.62], [-1.553, 4.988, 7.664], [-1.554, 8.052, 7.644], [3.091, 5.568, 8.477], [0.015, 0.594, 8.477], [3.141, 7.474, 8.497], [-0.034, 2.5, 8.502], [-3.129, 7.462, 8.517], [0.022, 7.461, 8.514], [-3.108, 5.575, 8.584], [0.002, 5.574, 8.585], [3.061, 4.979, 10.258], [0.048, 9.954, 10.257], [-3.037, 3.124, 10.25], [-0.067, 3.122, 10.259], [0.049, 8.061, 10.325], [3.054, 3.088, 10.331], [-3.134, 4.999, 10.431], [0.027, 4.997, 10.432], [4.66, 5.663, 10.926], [-1.552, 7.503, 11.114], [1.663, 7.473, 11.148], [1.44, 2.498, 11.168], [-4.751, 5.592, 11.283], [1.645, 5.593, 11.286], [-1.552, 5.586, 11.351], [-1.552, 2.367, 11.71], [2.708, 7.778, 12.725], [0.394, 2.805, 12.748], [-1.54, 7.88, 12.887], [-1.556, 5.951, 13.466], [2.484, 5.771, 13.483], [0.61, 0.797, 13.5], [4.65, 5.962, 13.594], [0.455, 5.83, 13.855], [-3.56, 5.848, 13.839], [0.492, 3.802, 14.442], [-3.616, 3.818, 14.381], [4.668, 4.014, 14.455], [0.554, 8.944, 14.684], [2.559, 3.977, 14.627], [-1.567, 4.034, 14.647], [0.518, 1.8, 15.408], [2.586, 6.793, 15.365], [-1.553, 6.907, 15.475], [-1.544, 2.074, 15.72], [0.493, 7.007, 15.777], [-3.609, 7.024, 15.737], [4.657, 4.978, 16.452], [-3.614, 4.957, 16.511], [0.501, 4.886, 16.527], [-1.537, 4.976, 16.645], [2.537, 4.95, 16.634], [-5.661, 4.894, 16.682], [0.526, 7.982, 17.601], [-1.563, 3.026, 17.558], [2.583, 3.029, 17.549], [4.642, 6.092, 18.336], [-3.628, 6.103, 18.386], [0.536, 6.054, 18.382], [-1.556, 5.905, 18.607], [2.601, 5.899, 18.608], [0.506, 0.935, 18.605], [0.549, 8.839, 19.551], [-1.624, 3.874, 19.507], [2.622, 3.845, 19.452], [4.683, 4.064, 19.504], [-3.641, 4.045, 19.45], [0.509, 4.063, 19.558], [0.509, 6.882, 20.44], [-1.532, 1.904, 20.422], [-3.634, 6.87, 20.478], [-1.61, 7.084, 20.503], [2.613, 7.105, 20.547], [0.55, 2.091, 20.418], [-5.697, 5.115, 21.421], [-1.55, 5.056, 21.378], [2.597, 5.034, 21.372], [0.538, 4.909, 21.585], [4.654, 4.838, 21.555], [-3.627, 4.78, 21.537], [2.596, 7.912, 22.455], [0.519, 3.036, 22.364], [-1.56, 7.944, 22.411], [0.523, 1.286, 23.388], [-1.569, 6.064, 23.337], [2.593, 5.996, 23.355], [0.508, 6.01, 23.444], [4.688, 5.944, 23.421], [-3.655, 5.915, 23.413]]}}], "notes_on_the_results": {"notes": ["the search could add or remove atoms at the chemical potentials given, as if from a reservoir, and the interface energy includes what that gained; had the two crystals been their only source, with pure elements left over, the same cells would give 2.17 J/m², or less if those elements reacted in turn"]}, "run_times": ["structure search with the learned potential PET-MAD, 2 runs (221 to 228 atoms): 697 to 717 s each on 16 vCPUs (Intel Xeon).", "r²SCAN relaxation in our DFT code (228 atoms): 1,106 s on 16 vCPUs (Intel Xeon).", "r²SCAN single point in our DFT code (228 atoms): 681 s on 16 vCPUs (AMD EPYC)."]}